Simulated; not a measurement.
{"formula": "C14H17ClN2OS2", "space_group": "P-1", "property": "band gap", "method": {"name": "HSE06, without phonons or spin–orbit coupling, but for the values that name the coupling", "program": "dft", "known_error": "In our tests on crystals of molecules or rare-gas atoms, HSE06's gap was 2 to 4.6 eV narrower than our G₀W₀'s and 3.8 narrower than one measured band gap, though 0.3 above one edge of absorption."}, "notes": ["HSE06's band edges were sought on its k-mesh, at points where the ground state's bands lie at or near their edges, and where its own levels pointed to a narrower gap. So a place that symmetry doesn't fix is usually taken from those bands, and is only rough.", "Coordinates of k are in the reciprocal axes of the conventional cell."], "structure": {"cell": {"a": 7.085, "b": 10.708, "c": 10.561, "alpha": 82.78, "beta": 71.8, "gamma": 71.61}, "sites": [["C", "2i", 0.0309, 0.1781, 0.4534], ["C", "2i", 0.0253, 0.6727, 0.5427], ["C", "2i", 0.1011, 0.6453, 0.0433], ["C", "2i", 0.0934, 0.5391, 0.1344], ["C", "2i", 0.125, 0.9136, 0.6769], ["C", "2i", 0.1545, 0.1731, 0.8118], ["C", "2i", 0.2415, 0.6239, 0.9157], ["C", "2i", 0.2271, 0.6199, 0.4332], ["C", "2i", 0.2227, 0.4137, 0.0968], ["C", "2i", 0.2809, 0.0301, 0.8285], ["C", "2i", 0.3343, 0.8144, 0.4583], ["C", "2i", 0.3709, 0.4993, 0.8785], ["C", "2i", 0.3594, 0.3945, 0.9694], ["C", "2i", 0.3995, 0.6649, 0.4532], ["H", "2i", -0.0142, 0.5553, 0.2333], ["H", "2i", 0.0251, 0.1639, 1.0117], ["H", "2i", 0.0425, 0.6292, 0.6396], ["H", "2i", 0.0528, 0.1354, 0.5491], ["H", "2i", 0.1028, 0.3517, 0.4749], ["H", "2i", 0.1711, 0.1369, 0.374], ["H", "2i", 0.2039, 0.9807, 0.9168], ["H", "2i", 0.2021, 0.6575, 0.3365], ["H", "2i", 0.2514, 0.7066, 0.8458], ["H", "2i", 0.2166, 0.3303, 0.1661], ["H", "2i", 0.2701, 0.5125, 0.4325], ["H", "2i", 0.3023, 0.8588, 0.365], ["H", "2i", 0.4296, 0.0306, 0.8396], ["H", "2i", 0.4312, 0.6229, 0.5472], ["H", "2i", 0.4557, 0.8492, 0.4711], ["H", "2i", 0.4823, 0.484, 0.7807], ["H", "2i", 0.455, 0.3661, 0.6266], ["O", "2i", 0.176, 0.2325, 0.7039], ["N", "2i", 0.0266, 0.2257, 0.9298], ["N", "2i", 0.1403, 0.8594, 0.5659], ["S", "2i", 0.0963, 0.0392, 0.1981], ["S", "2i", 0.3609, 0.934, 0.6838], ["Cl", "2i", 0.4759, 0.7621, 0.0772]], "relaxed_in": "r²SCAN+rVV10", "starting_structure": "a measured one from the Crystallography Open Database"}, "values": {"band_gap_eV": 4.01, "gap_type": "indirect", "valence_top_at": "zone-boundary point k = (0.5, 0, 0.5)", "conduction_bottom_at": "near k = (0.05, −0.12, 0.23)", "least_direct_gap_eV": 4.06, "least_direct_gap_at": "near k = (0.35, −0.03, 0.37)", "band_gap_with_spin_orbit_eV": 4.01}, "ground_state": {"method": "r²SCAN+rVV10", "program": "dft", "energy_above_hull_meV_per_atom": 186, "band_gap_eV": 3.26, "magnetic_order": "none"}, "notes_on_the_results": {"notes": ["Spin–orbit coupling doesn't change the gap in r²SCAN on this structure, and so is taken not to change HSE06's.", "The remaining notes are on the crystal's structure and ground state.", "Its volume ends 6% smaller than in the measured structure from which it began. The calculation leaves out thermal and zero-point expansion."]}, "run_times": {"this_property": ["HSE06 single point with band energies (74 atoms, 12 k-points, bands at 8 k-points): 50 s on 32 vCPUs (AMD EPYC).", "r²SCAN single point, 2 runs (74 atoms): 19 s (18 k-points) and 45 s (72 k-points) on 16 vCPUs (Intel Xeon).", "r²SCAN single point with band energies, 2 runs (74 atoms, 18 k-points): 24 s (bands at 95 k-points) and 26 s (bands at 38 k-points) on 16 vCPUs.", "r²SCAN+SOC single point with band energies (74 atoms, 18 k-points, with a search for the band edges over many further k-points): 40 s on 16 vCPUs (Intel Xeon).", "Together these used 68 vCPU-minutes.", "Of these, the runs added for a study of the band edges with spin–orbit coupling (methods run: r²SCAN, r²SCAN+SOC) used 41 vCPU-minutes.", "A calculation may also rest on runs that weren't added for it."]}}